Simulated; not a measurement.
{"formula": "SrCr2O4", "space_group": "P2_1/m", "property": "relaxed structure and formation energy", "method": {"name": "r²SCAN+U (U = 1 eV on Cr)", "program": "dft", "known_error": "On oxides and halides with a U in our tests, it missed measured formation enthalpies by 0.03 eV per atom and volumes by 1% on average. Its competing phases and elements may have used any of our builds. Put on one zero, their energies agreed within 0.13 meV per atom in nine of ten, but about one magnetic run in fifty ended in another state."}, "notes": ["A learned potential took the relaxation's first steps, and DFT finished it. No distortion of lower symmetry was looked for, except any that an order of spins or orbitals brings, so the crystal may be unstable against one.", "The hull is built from a list of measured and predicted phases of these elements, in the same method. Most of those were relaxed by a learned potential and then loosely by DFT, which in a few left the potential's cell as it was.", "The energies of the metals with a U, and of O₂, F₂ and Cl₂, each have a shift that is fitted to measured formation enthalpies.", "A label such as Cr1 counts that element's sites, in the structure's order.", "The formation energy is relative to fcc Sr (ferromagnetic in r²SCAN, unlike the real metal; the moments lower that metal by about 8 meV per Sr atom), Cr's fitted energy and O₂'s fitted energy.", "In our tests on oxides, the gap in r²SCAN with a U missed measured ones by 0.5 eV on average, and was about as often too wide as too narrow.", "r²SCAN+U can choose the wrong magnetic order, or give one to a crystal that really has none."], "structure": {"cell": {"a": 5.809, "b": 3.977, "c": 7.446, "beta": 101.38}, "sites": [["Sr", "2e", 0.2305, 0.25, 0.4267], ["Cr", "2e", 0.348, 0.25, 0.8765], ["Cr", "2e", 0.8457, 0.25, 0.8898], ["O", "2e", 0.0414, 0.25, 0.6984], ["O", "2e", 0.1478, 0.25, 0.0731], ["O", "2e", 0.5585, 0.25, 0.6967], ["O", "2e", 0.6421, 0.25, 0.074]], "relaxed_in": "r²SCAN+U (U = 1 eV on Cr)", "before_relaxation": {"source": "a calculated one from the Open Quantum Materials Database", "space_group": "P2_1/m", "cell": {"a": 5.895, "b": 4.006, "c": 7.433, "beta": 101.2}, "sites": [["Sr", "2e", 0.2317, 0.25, 0.4279], ["Cr", "2e", 0.3467, 0.25, 0.8751], ["Cr", "2e", 0.8451, 0.25, 0.8876], ["O", "2e", 0.0411, 0.25, 0.6949], ["O", "2e", 0.1452, 0.25, 0.0728], ["O", "2e", 0.5586, 0.25, 0.6935], ["O", "2e", 0.6401, 0.25, 0.0732]]}}, "values": {"formation_energy_eV_per_atom": -2.648, "energy_above_hull_meV_per_atom": 12, "band_gap_eV": 2.49, "gap_is_direct": false, "least_direct_gap_eV": 2.7, "density_g_per_cm3": 5.03, "volume_Å3_per_atom": 12.05, "magnetic_order": "antiferromagnetic", "kind_of_order_is_decided_in_this_method": true, "net_moment_μB_per_formula_unit": 0.0, "dimensions_of_bonding": 3, "is_polar": false, "nearest_neighbours_Å": {"Cr–O": 1.98, "Sr–O": 2.48}, "neighbours": {"Sr": "7 O (2 at 2.48, 1 at 2.58 and 4 at 2.60 Å)", "Cr1 and Cr2": "6 O at 1.98 to 2.04 Å [CrO₆ octahedron, angles 82 to 98°]", "O1 and O3": "2 Cr at 1.98 to 2.00 Å (93 to 95° apart) and 3 Sr at 2.48 to 2.60 Å", "O2": "4 Cr (1 at 2.00, 2 at 2.01 and 1 at 2.04 Å) and 1 Sr at 2.58 Å", "O4": "4 Cr (1 at 1.98 and 3 at 2.02 Å)"}, "shortest_distances_of_other_pairs_Å": {"Cr–Cr": 2.87, "Sr–Cr": 3.05, "Sr–Sr": 3.67}, "lowest_mixture_of_other_formulas": [{"formula": "Sr3Cr2O6", "space_group": "R-3c", "share_of_atoms": 0.524, "formation_energy_eV_per_atom": -2.798, "structure_is_from": "our own calculations"}, {"formula": "Cr2O3", "space_group": "R-3c", "share_of_atoms": 0.476, "formation_energy_eV_per_atom": -2.375, "structure_is_from": "the Materials Project"}], "energy_above_that_mixture_meV_per_atom": -51}, "measured": ["Measured on SrCr2O4 (Pmmn): volume 12.51 Å³/atom (diffraction)."], "notes_on_the_results": {"notes": ["Through its 7 O, Sr shares faces with 2 Cr, edges with 6 Sr and 1 Cr, and corners with 8 Cr. Through its 6 O, Cr1 shares edges with 1 Sr and 6 Cr, and corners with 5 Sr and 2 Cr (Cr–O–Cr 159°). Through its 6 O, Cr2 shares faces with 2 Sr, edges with 6 Cr, and corners with 3 Sr and 2 Cr (Cr–O–Cr 164°).", "The crystal lies 12 meV per atom above another structure of this formula, a measured one (COD 2002205) in space group Pmmn. That structure has a formation energy of −2.660 eV per atom and 12.6 Å³ per atom, and is listed with 28 atoms in its primitive cell. On its own mesh of k-points, that structure's gap is 3.3 eV in r²SCAN+U (a full calculation may find another magnetic order, and a gap that differs by about 1 eV).", "Occupations of the d shells' natural orbitals, out of 1 for each spin, with U = 1 eV on Cr: Cr1, majority 0.98 × 3, 0.32, 0.29 and minority 0.24, 0.22, 0.10 × 2, 0.09; Cr2, majority 0.98 × 3, 0.33, 0.29 and minority 0.26, 0.23, 0.11, 0.10 × 2.", "The band gap is indirect, from the zone-boundary point k = (0.5, 0.5, −0.5) to Γ. The least direct gap lies at Γ. Here k is in the reciprocal axes of the conventional cell."]}, "run_times": {"relaxation_and_ground_state": ["The learned potential PET-OMat, first guess at the structure, which DFT may not use (14 atoms): 11 s on 4 vCPUs (AMD EPYC).", "r²SCAN+U single point, 13 runs (14 atoms): from 9 s (60 k-points, light settings) to 16 s (60 k-points, spin-polarised, light settings) on 4 vCPUs (AMD EPYC), summing to 2.8 min.", "r²SCAN+U single point, 23 runs (spin-polarised): from 5 s (28 atoms, 30 k-points, light settings) to 20 s (14 atoms, 240 k-points) on 16 vCPUs, summing to 3.4 min.", "r²SCAN+U relaxation, 5 runs (spin-polarised, 5 steps): from 9 s (14 atoms, 48 k-points) to 18 s (28 atoms, 30 k-points) on 16 vCPUs (AMD EPYC), summing to 69 s.", "r²SCAN+U single point with band energies, 2 runs (14 atoms, 240 k-points, spin-polarised): 18 s (bands at 25 k-points) and 24 s (bands at 111 k-points) on 16 vCPUs (AMD EPYC).", "Together these used 96 vCPU-minutes."]}}